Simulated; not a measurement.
{"material": "R-3m PdCoO₂(01-12) on P6/mmm TaB₂(10-11)", "family": "joints between two conductors", "design": {"substrate": "TaB2", "film": "PdCoO2", "fit": 1}, "method": "One abrupt interface between two stoichiometric slabs in vacuum, at 0 K, with the film strained to the substrate. Indices are on the axes of each space group's standard setting. Each crystal was relaxed beforehand in r²SCAN+rVV10 in VASP. The learned potential PET-MAD ranked its faces and endings, and with D3 chose the arrangement, and but for magnetic metals and some other magnets set the film's thinning and inner displacements and each slab's far face, which DFT holds as they are. r²SCAN+rVV10 in our DFT code (PAW, 480 eV, dipole correction) relaxed up to 6 Å on each side of the interface, and the same atoms of each slab alone, for up to three pairs of endings. The values are those of the pair with the highest work of separation less the cost of its two cuts, which is the potential's less what the bare slabs gain in DFT.", "check_against_measurements": {"summary": "The works were compared with published values for 30 pairs. The 6 pairs of solid elements, whose values rest on estimated surface energies, were 0.27 J/m² off (root mean square), but the 24 of a metal on a carbide, nitride or boride, mostly measured as liquid drops and then raised by 28% (the median by which the solid metals' calculated surface energies exceed their liquids' measured surface tensions), were 1.3 J/m² too high on average, and their differences hardly beat predicting none (1.15 against 1.26 J/m²). The work functions of 41 faces, nearly all of elements, were 0.31 eV off, and 0.11 eV too low on average. Works between other compounds, and the distance, are unchecked. About a fifth of the library was added after this comparison: most of its magnets, ordered alloys and semimetals, every crystal of over 24 atoms, and those with Pr, Nd or a noble gas.", "properties": {"work of separation": {"bar": "missed, with an error in a change of 1.18 J/m², against a bar of 0.45 and 1.44 for predicting no change", "least_change_taken_as_resolved": "1.45 J/m²"}, "contact potential": {"bar": "missed, with an error in a change of 0.41 eV, against a bar of 0.30 and 0.82 for predicting no change", "least_change_taken_as_resolved": "0.45 eV"}}}, "warnings": ["Nothing tests how far the two crystals would react in time, or whether this interface could be grown. Other faces, endings or oxygen contents can give very different values."], "substrate": {"formula": "TaB2", "space_group": "P6/mmm", "lattice_lengths_A": [3.082, 3.082, 3.31], "face": "(10-11)", "cells_in_the_ending": 1, "outer_planes_before_relaxing": "B, Ta at 0.3 Å, B at 0.7 Å, B at 2.1 Å", "on_the_relaxed_bare_face": "each element's outermost atom lies at a depth of 0.0 Å for B and 0.4 Å for Ta", "bare_work_function_eV": 4.5}, "film": {"formula": "PdCoO2", "space_group": "R-3m", "lattice_lengths_A": [2.817, 2.817, 17.74], "face": "(01-12)", "cells_in_the_ending": 1, "outer_planes_before_relaxing": "O, PdCo at 0.5 Å, O at 1.1 Å, O at 2.4 Å", "on_the_relaxed_bare_face": "each element's outermost atom lies at a depth of 0.0 Å for O, 0.5 Å for Co and 0.5 Å for Pd", "note": "The lattice lengths are the unstrained crystal's, and the bare levels the strained film's.", "bare_work_function_eV": 5.06}, "fit": "3 cells of PdCoO₂(01-12) on 4 of TaB₂(10-11), with [01-1-1] along [1-210], in 52.4 Å² and 132 atoms; the film is strained by +0.6% and +0.5% in the plane and −0.4% along its normal", "values": {"work_of_separation_J_per_m2": 2.17, "shortest_distance_across_A": 1.48, "contact_potential_eV": 0.55}, "standard_errors": {}, "definitions": {"work_of_separation_J_per_m2": "The energy to part the interface into two relaxed slabs, with the film still strained.", "shortest_distance_across_A": "The shortest distance between an atom of the substrate and one of the film.", "contact_potential_eV": "The film's work function less the substrate's, on the bare faces that join."}, "search": ["the learned potential PET-MAD, with D3's dispersion, relaxed 32 placings, and has a work of separation of 2.47 J/m² for this one", "TaB₂ ends, before relaxing and in one cell of its face, in B, Ta at 0.3 Å, B at 0.7 Å, B at 2.1 Å", "PdCoO₂ ends, before relaxing and in one cell of its face, in O, PdCo at 0.5 Å, O at 1.1 Å, O at 2.4 Å"], "other_endings": [], "bonding": "shortest distance across 1.48 Å (O–B, the film's atom first); contacts within 1.17 times their covalent radii and 0.7 Å of both atoms' shortest: O–B 1.9 per nm² at 1.48 Å, O–Ta 3.8 per nm² at 2.08–2.25 Å, Co–B 1.9 per nm² at 2.12 Å, Pd–B 1.9 per nm² at 2.37 Å, Co–Ta 3.8 per nm² at 2.64–3.12 Å, Pd–Ta 3.8 per nm² at 2.68–2.91 Å", "structure": {"cell_A": [[-6.164, 0.0, 0.0], [0.0, -8.505, 0.0], [0.0, 0.0, 36.0]], "symbols": "B Ta B B Ta B B Ta B B Ta B B Ta B B Ta B B Ta B B Ta B B Ta B B Ta B B Ta B B Ta B B Ta B B Ta B B Ta B B Ta B B Ta B B Ta B B Ta B B Ta B B Ta B B Ta B B Ta B B Ta B O Co Pd O O Co Pd O O Co Pd O O Co Pd O O Co Pd O O Co Pd O O Co Pd O O Co Pd O O Co Pd O O Co Pd O O Co Pd O O Co Pd O O Co Pd O O Co Pd O O Co Pd O", "substrate_atoms": 72, "positions_from_the_learned_potential_A": [[-4.62, -2.41, 6.52], [-3.08, -4.19, 6.92], [-3.08, -1.76, 6.79], [-3.08, -0.67, 8.56], [-4.62, -2.48, 8.92], [-4.62, -0.07, 9.24], [-3.08, -3.18, 10.63], [-3.08, -0.77, 10.97], [-4.62, -2.62, 11.32], [-4.62, -1.5, 12.71], [-3.08, -3.35, 13.05], [-3.08, -0.95, 13.4], [-4.62, -4.07, 14.79], [-4.62, -1.66, 15.13], [-3.07, -3.5, 15.48], [-3.07, -2.39, 16.96], [-4.63, -4.19, 17.14], [-4.62, -1.77, 17.54], [-1.54, -2.41, 6.52], [-6.16, -4.19, 6.92], [-6.16, -1.76, 6.79], [-6.16, -0.67, 8.56], [-1.54, -2.48, 8.92], [-1.54, -0.07, 9.24], [-6.16, -3.18, 10.63], [-6.16, -0.77, 10.97], [-1.54, -2.62, 11.32], [-1.54, -1.5, 12.71], [-6.16, -3.35, 13.05], [-6.16, -0.95, 13.4], [-1.54, -4.06, 14.77], [-1.54, -1.66, 15.12], [-0.0, -3.49, 15.47], [-6.14, -2.37, 16.92], [-1.52, -4.26, 17.16], [-1.51, -1.89, 17.64], [-3.08, -6.67, 6.52], [-1.54, -8.45, 6.92], [-1.54, -6.01, 6.79], [-1.54, -4.92, 8.56], [-3.08, -6.73, 8.92], [-3.08, -4.33, 9.24], [-1.54, -7.43, 10.63], [-1.54, -5.02, 10.97], [-3.08, -6.87, 11.32], [-3.08, -5.76, 12.71], [-1.54, -7.61, 13.04], [-1.54, -5.2, 13.39], [-3.09, -8.33, 14.77], [-3.09, -5.91, 15.1], [-1.56, -7.75, 15.46], [-1.58, -6.58, 16.84], [-3.1, -8.46, 17.12], [-3.13, -6.11, 17.57], [-6.16, -6.67, 6.52], [-4.62, -8.45, 6.92], [-4.62, -6.01, 6.79], [-4.62, -4.92, 8.56], [-6.16, -6.73, 8.92], [-6.16, -4.33, 9.24], [-4.62, -7.43, 10.63], [-4.62, -5.02, 10.97], [-6.16, -6.87, 11.32], [-0.0, -5.76, 12.71], [-4.62, -7.6, 13.04], [-4.62, -5.19, 13.39], [-0.0, -8.32, 14.79], [-0.0, -5.9, 15.1], [-4.63, -7.76, 15.47], [-4.62, -6.64, 16.91], [-0.05, -8.42, 17.18], [-6.14, -6.08, 17.45], [-2.54, -4.93, 29.48], [-3.59, -3.51, 28.96], [-0.65, -4.93, 28.93], [-4.82, -4.93, 28.53], [-3.24, -3.51, 27.15], [-4.38, -4.93, 26.66], [-1.3, -3.51, 26.63], [-5.52, -3.51, 26.14], [-3.9, -4.93, 24.83], [-5.05, -3.52, 24.31], [-1.97, -4.94, 24.31], [-0.03, -4.93, 23.78], [-4.59, -3.53, 22.48], [-5.74, -4.94, 21.95], [-2.66, -3.52, 21.95], [-0.72, -3.52, 21.44], [-5.28, -4.96, 20.08], [-0.2, -3.52, 19.59], [-3.32, -4.94, 19.54], [-1.36, -4.87, 19.12], [-2.54, -7.77, 29.48], [-3.59, -6.35, 28.96], [-0.65, -7.76, 28.93], [-4.82, -7.77, 28.53], [-3.24, -6.35, 27.15], [-4.38, -7.77, 26.66], [-1.3, -6.35, 26.63], [-5.52, -6.35, 26.14], [-3.9, -7.77, 24.83], [-5.05, -6.35, 24.31], [-1.97, -7.77, 24.31], [-0.03, -7.77, 23.79], [-4.58, -6.34, 22.48], [-5.73, -7.76, 21.96], [-2.63, -6.34, 21.99], [-0.71, -6.36, 21.43], [-5.22, -7.75, 20.11], [-0.23, -6.37, 19.51], [-3.23, -7.76, 19.65], [-1.24, -7.9, 19.0], [-2.54, -2.1, 29.48], [-3.59, -0.68, 28.96], [-0.65, -2.09, 28.93], [-4.82, -2.1, 28.53], [-3.24, -0.68, 27.15], [-4.38, -2.1, 26.66], [-1.3, -0.68, 26.63], [-5.52, -0.68, 26.14], [-3.9, -2.1, 24.83], [-5.05, -0.68, 24.31], [-1.97, -2.1, 24.31], [-0.03, -2.1, 23.81], [-4.58, -0.69, 22.49], [-5.74, -2.11, 21.99], [-2.64, -0.69, 21.99], [-0.71, -0.68, 21.5], [-5.27, -2.13, 20.19], [-0.15, -0.71, 19.65], [-3.4, -2.07, 19.59], [-1.36, -2.04, 19.08]], "relaxed_positions_A": [[-4.62, -2.41, 6.52], [-3.08, -4.19, 6.92], [-3.08, -1.76, 6.79], [-3.08, -0.67, 8.56], [-4.62, -2.48, 8.92], [-4.62, -0.07, 9.24], [-3.08, -3.18, 10.63], [-3.08, -0.77, 10.97], [-4.62, -2.62, 11.32], [-4.62, -1.5, 12.71], [-3.1, -3.35, 13.05], [-3.09, -0.94, 13.4], [-4.62, -4.04, 14.81], [-4.63, -1.65, 15.13], [-3.07, -3.46, 15.52], [-3.07, -2.35, 17.08], [-4.62, -4.18, 17.15], [-4.64, -1.72, 17.56], [-1.54, -2.41, 6.52], [-6.16, -4.19, 6.92], [-6.16, -1.76, 6.79], [-6.16, -0.67, 8.56], [-1.54, -2.48, 8.92], [-1.54, -0.07, 9.24], [-6.16, -3.18, 10.63], [-6.16, -0.77, 10.97], [-1.54, -2.62, 11.32], [-1.54, -1.5, 12.71], [-6.16, -3.35, 13.04], [-6.16, -0.94, 13.41], [-1.55, -4.02, 14.77], [-1.55, -1.64, 15.06], [-0.01, -3.46, 15.51], [-6.17, -2.36, 16.98], [-1.52, -4.24, 17.18], [-1.52, -1.87, 17.75], [-3.08, -6.67, 6.52], [-1.54, -8.45, 6.92], [-1.54, -6.01, 6.79], [-1.54, -4.92, 8.56], [-3.08, -6.73, 8.92], [-3.08, -4.33, 9.24], [-1.54, -7.43, 10.63], [-1.54, -5.02, 10.97], [-3.08, -6.87, 11.32], [-3.08, -5.76, 12.71], [-1.54, -7.6, 13.05], [-1.54, -5.19, 13.41], [-3.1, -8.29, 14.77], [-3.09, -5.88, 15.1], [-1.57, -7.74, 15.49], [-1.58, -6.57, 16.87], [-3.12, -8.45, 17.11], [-3.13, -6.1, 17.6], [-6.16, -6.67, 6.52], [-4.62, -8.45, 6.92], [-4.62, -6.01, 6.79], [-4.62, -4.92, 8.56], [-6.16, -6.73, 8.92], [-6.16, -4.33, 9.24], [-4.62, -7.43, 10.63], [-4.62, -5.02, 10.97], [-6.16, -6.87, 11.32], [0.0, -5.76, 12.71], [-4.62, -7.59, 13.03], [-4.63, -5.19, 13.41], [-0.01, -8.3, 14.8], [-0.01, -5.86, 15.12], [-4.64, -7.74, 15.48], [-4.63, -6.62, 16.96], [-0.08, -8.42, 17.19], [-6.14, -6.05, 17.48], [-2.52, -4.89, 29.53], [-3.57, -3.47, 29.01], [-0.63, -4.89, 28.98], [-4.8, -4.89, 28.58], [-3.21, -3.48, 27.21], [-4.36, -4.89, 26.72], [-1.27, -3.48, 26.69], [-5.5, -3.48, 26.19], [-3.88, -4.9, 24.88], [-5.03, -3.48, 24.37], [-1.95, -4.9, 24.36], [-0.01, -4.9, 23.84], [-4.55, -3.49, 22.55], [-5.69, -4.9, 22.01], [-2.62, -3.49, 22.03], [-0.68, -3.48, 21.51], [-5.22, -4.91, 20.15], [-0.15, -3.47, 19.66], [-3.28, -4.88, 19.64], [-1.34, -4.8, 19.18], [-2.52, -7.73, 29.53], [-3.57, -6.31, 29.01], [-0.63, -7.73, 28.98], [-4.8, -7.73, 28.58], [-3.21, -6.31, 27.21], [-4.36, -7.73, 26.72], [-1.27, -6.31, 26.69], [-5.5, -6.31, 26.19], [-3.88, -7.73, 24.88], [-5.03, -6.31, 24.37], [-1.95, -7.73, 24.36], [-0.01, -7.73, 23.84], [-4.53, -6.3, 22.54], [-5.67, -7.72, 22.01], [-2.58, -6.3, 22.04], [-0.66, -6.32, 21.49], [-5.13, -7.7, 20.17], [-0.18, -6.32, 19.57], [-3.13, -7.74, 19.7], [-1.16, -7.86, 19.08], [-2.52, -2.06, 29.53], [-3.57, -0.64, 29.01], [-0.63, -2.06, 28.98], [-4.8, -2.06, 28.58], [-3.21, -0.64, 27.21], [-4.36, -2.06, 26.72], [-1.27, -0.64, 26.69], [-5.5, -0.64, 26.19], [-3.88, -2.06, 24.88], [-5.03, -0.64, 24.37], [-1.95, -2.06, 24.36], [-0.01, -2.06, 23.87], [-4.54, -0.65, 22.55], [-5.7, -2.07, 22.06], [-2.59, -0.63, 22.06], [-0.66, -0.63, 21.54], [-5.19, -2.1, 20.28], [-0.06, -0.67, 19.71], [-3.28, -2.03, 19.8], [-1.32, -2.0, 19.21]], "largest_force_eV_per_A": 0.046}, "run_times": ["structure search with the learned potential PET-MAD and D3 (132 atoms): 272 s on 16 vCPUs (AMD EPYC).", "r²SCAN+rVV10 relaxation of a slab in our DFT code, 3 runs (60 to 132 atoms): 45 to 351 s each on 16 vCPUs (AMD EPYC).", "r²SCAN+rVV10 single point of a slab in our DFT code, 3 runs (60 to 132 atoms): 31 to 310 s each on 16 vCPUs (AMD EPYC)."]}